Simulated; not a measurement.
{"formula": "YAgSi", "space_group": "P-62m", "property": "surface energy and work function", "of": {"face": "(1 0 -1 0)", "termination": "half a plane of YAgSi, with Ag at 1.52 Å beneath it as cut"}, "method": {"name": "r²SCAN on a slab", "program": "dft", "known_error": "In our r²SCAN tests, work functions were 0.2 eV too low on average and up to 0.7 (37 faces of 16 crystals), and five elements' mean surface energies within 21% of measurement; compounds' are untested."}, "notes": ["The surface stress is rough: in our test on one face of a metal, it went from 0.8 to 1.9 N/m with the mesh and the thickness.", "The cut leaves half of one plane on each side, and a face that ends in a whole plane can have very different values.", "The cut breaks 16.9 Y–Ag (3.14 to 3.31 Å), 13.6 Ag–Si (2.69 to 2.74 Å), 10.2 Y–Si (2.94 to 2.98 Å), 6.8 Ag–Ag (3.05 Å) and 6.8 Y–Y (3.66 Å) bonds per nm², for the two new faces together.", "The slab is bare and stoichiometric. A learned potential (PET-OMat) chose its cut and starting positions, from which r²SCAN relaxed it. A reconstruction may have been missed, and no other thickness was tried."], "values": {"surface_energy_J_per_m2": 1.49, "work_function_eV": 3.59, "tensile_surface_stress_averaged_over_directions_N_per_m": 0.3, "outer_atoms_move_out_from_slab_middle_A": {"Y": -0.12, "Ag": -0.3, "Si": 0.0}}, "structure": {"cell": {"a": 7.041, "c": 4.191}, "sites": [["Y", "3f", 0.4173, 0, 0], ["Ag", "3g", 0.7503, 0, 0.5], ["Si", "1a", 0, 0, 0], ["Si", "2d", "1/3", "2/3", 0.5]], "relaxed_in": "r²SCAN", "starting_structure": "a calculated one from the Materials Project", "slab": {"atoms": 54, "thickness_A": 18.3, "surface_cell": {"a": 7.04, "b": 8.38, "gamma": 90.0}}}, "ground_state": {"method": "r²SCAN", "program": "dft", "energy_above_hull_meV_per_atom": 0, "magnetic_order": "none"}, "notes_on_the_results": {"notes": ["Another cut of this face gives 1.5 J/m², as the mean of its two sides.", "Another cut of this face gives 1.52 J/m², as the mean of its two sides."]}, "run_times": {"this_property": ["The learned potential PET-OMat, first guess at the structure, which DFT may not use (9 atoms): 9 s on 4 vCPUs (AMD EPYC).", "The learned potential PET-OMat, screening and relaxations of candidate slabs, 3 runs (at most 112 atoms): from 22 s (1 face) to 3.6 min (11 faces) on 16 vCPUs (AMD EPYC), summing to 4.7 min.", "r²SCAN relaxation in a fixed cell, 5 runs (cell with vacuum): from 33 s (27 atoms, 36 k-points, 5 steps) to 3.0 min (54 atoms, 30 k-points, 5 steps) on 16 vCPUs (AMD EPYC), summing to 8.3 min.", "r²SCAN single point, 6 runs: from 25 s (27 atoms, 64 k-points, cell with vacuum) to 3.5 min (54 atoms, 56 k-points, cell with vacuum) on 16 vCPUs (AMD EPYC), summing to 9.3 min.", "r²SCAN single point, 3 runs (9 atoms): from 23 s (1,024 k-points) to 1.9 min (1,225 k-points) on 4 vCPUs (AMD EPYC), summing to 3.5 min.", "Together these used 6.2 vCPU-hours.", "These runs were for 5 cuts of its faces together."]}}